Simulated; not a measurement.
{"formula": "Ba2GeSi3", "space_group": "Fmmm", "property": "Bader charges", "method": {"name": "r²SCAN, with Bader's analysis of the density", "program": "our DFT code", "known_error": "In our tests on over 100 crystals, our DFT code's and VASP's mean charges of an element differed by 0.01 e in the median, and by about 0.3 e at most, in perchlorates, where our DFT code's match a calculation with all the electrons."}, "notes": ["A Bader charge is not an oxidation state: in a salt it's usually smaller, and in an alloy it also counts how the atoms share the space.", "Our own script averages the atoms' charges, and gives any maximum of the density on a bond between two like atoms of a non-metal or metalloid to those atoms.", "Electrons between the atoms, as in an electride, count as an atom's unless the density has a maximum there."], "structure": {"cell": {"a": 8.762, "b": 10.07, "c": 14.302}, "sites": [["Ba", "8f", 0.25, 0.25, 0.25], ["Ba", "8h", 0, 0.2485, 0], ["Ge", "8i", 0, 0, 0.165], ["Si", "8i", 0, 0, 0.3387], ["Si", "16n", 0.2397, 0, 0.4167]], "relaxed_in": "r²SCAN", "starting_structure": "a calculated one from the Alexandria database"}, "values": {"mean_charges_e": {"Ba": 1.18, "Ge": -0.71, "Si": -0.55}, "mean_basin_volumes_Å3": {"Ba": 27.9, "Ge": 27.1, "Si": 25.0}}, "ground_state": {"method": "r²SCAN", "program": "our DFT code", "energy_above_hull_meV_per_atom": 81, "magnetic_order": "none"}, "run_times": {"this_property": ["Our DFT code, r²SCAN single point with Bader charges (12 atoms, 288 k-points): 14 s on 16 vCPUs (AMD EPYC)."]}}